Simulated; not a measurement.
{"formula": "AgAlGe2O6", "space_group": "C2/c", "property": "point defect", "of": {"defect": "Si on Al's site"}, "method": {"name": "DD-RSH-CAM supercell at one k-point, with the atoms held where r²SCAN left them after a search in PBEsol, and corrected for its size", "program": "VASP 6.6.1, with our DFT code for the band gap and the permittivities, and pydefect 0.10.1 for the correction", "known_error": "Seventeen donors' levels were 0.19 eV from measured ones on average, but the six deeper than 0.1 eV were 0.4 off and the worst 1.7."}, "notes": ["Charges from +1 to −1 were calculated, in a supercell of 80 atoms whose images lie 10.2 Å apart. There, at one mean-value k-point, away from Γ, VASP relaxed eleven defect structures with PBEsol, and then, with r²SCAN, the best at each charge that the defect held. A relaxation stops, often at its first step in the second functional, once it is predicted to gain under 4 meV more in the first or 8 meV in the second, and that gain is counted. One that runs out of steps may have up to 50 meV left. The size correction (after Kumagai and Oba) uses a static permittivity of 6.1 to 8.9 by axis.", "Only the nearest neighbours are listed, so longer bonds may be left out.", "In our tests on nine oxides of Zn, Cd or main-group metals, DD-RSH-CAM's gap was always wider than the measured one, by 0.7 eV on average. So this gap may be too wide, and levels may lie nearer one edge or both than is given.", "The remaining notes are on the crystal's structure and ground state.", "r²SCAN puts Cu's and Ag's filled d levels too high, so such a compound's gap is typically 0.8 to 1.5 eV too narrow, and can close."], "caution": "Some of these results are doubtful; see the notes after them.", "values": {"host_band_gap_eV": 5.53, "stable_charges": null, "transition_levels": [{"charges": "+1/-1", "above_valence_band_eV": null, "below_conduction_band_eV": null}]}, "structure": {"cell": {"a": 9.997, "b": 10.932, "c": 5.432, "beta": 112.04}, "sites": [["Ag", "4e", 0, 0.0978, 0.25], ["Al", "4e", 0, 0.7855, 0.25], ["Ge", "8f", 0.1907, 0.417, 0.1875], ["O", "8f", 0.0928, 0.2894, 0.045], ["O", "8f", 0.1233, 0.1125, 0.6932], ["O", "8f", 0.1537, 0.4577, 0.4688]], "relaxed_in": "r²SCAN", "starting_structure": "a calculated one from the Alexandria database"}, "ground_state": {"method": "r²SCAN", "program": "our DFT code", "energy_above_hull_meV_per_atom": 75, "magnetic_order": "none"}, "notes_on_the_results": {"notes": ["VASP then ran DD-RSH-CAM on two of the defect's structures and on the perfect cell, with the atoms held. Those are the states that were stable in r²SCAN or might become so, and the hybrid hasn't tested any other charge. The valence-band top is the perfect cell's highest level, moved by r²SCAN's step from its k-point to the true top, and the gap of 5.5 eV is DD-RSH-CAM's by our DFT code. DD-RSH-CAM's share of exact exchange falls from 100% at short range to 32% at long range, which is the inverse of the crystal's electronic permittivity, and is half way between at 0.4 Å.", "As the Fermi level rises through the gap, the defect's charge seems to go from +1 to −1. (+1/−1) isn't settled: at a charge of 0, the search for a trapped electron found only one that has at most a quarter of its orbital on any one atom, and whose depth this method can't give. Whatever that state's energy, the charges +1 and −1 cross 5.09 eV above the valence-band top and 0.43 eV below the conduction-band bottom, so the donor level is at least that deep. The charge of −1 may not be stable at all, since the state at a charge of 0 may lie lower.", "Counting from the valence-band top, the study from r²SCAN's energies, in HSE06's gap of 3.2 eV, has (+1/−1) unsettled at 2.87 eV.", "At a charge of +1, it has 4 O at 1.62 to 1.65 Å, where Al had 4 O at 1.73 to 1.77 Å. At a charge of −1, it has 4 O at 1.59 to 1.67 Å, where Al had 4 O at 1.73 to 1.77 Å, and lies 0.3 Å off the site, and 2 O atoms have moved 0.8 to 1.0 Å off their sites.", "At a charge of −1, DD-RSH-CAM leaves a force of 1.5 eV/Å, net of any in the perfect cell, on an atom, so that state might gain up to some tenths of an eV by relaxing.", "At a charge of −1 the extra electrons spread widely from each of the search's usual starting structures that settled in PBEsol, whose conduction band lies too low. So four distorted starting structures were relaxed again at a k-point where that band lies 0.79 eV higher. The lowest structure that kept those electrons localised was relaxed in r²SCAN at the usual k-point, and kept them there too."]}, "run_times": {"this_property": ["Our DFT code, r²SCAN DFPT permittivity and Born charges with their ground state (20 atoms, 60 k-points, further k-points of its own for the field's response): 46 s on 16 vCPUs (AMD EPYC).", "Our DFT code, RPA@r²SCAN dielectric matrix at one q-point with its ground state (20 atoms, 2 k-points, 1,148 empty bands, 150 eV screening cutoff): 24 s on 16 vCPUs (AMD EPYC).", "Our DFT code, DD-RSH-CAM single point (20 atoms, 36 k-points): 79 s on 16 vCPUs (AMD EPYC).", "Our DFT code, DD-RSH-CAM's screened stand-in single point with band energies (20 atoms, 36 k-points, bands at 1 k-point): 97 s on 16 vCPUs (AMD EPYC).", "Our DFT code, r²SCAN single point (20 atoms, 36 k-points): 11 s on 4 vCPUs (AMD EPYC).", "Our DFT code, HSE06 single point with band energies (20 atoms, 36 k-points, bands at 1 k-point): 84 s on 16 vCPUs (AMD EPYC).", "Our DFT code, r²SCAN single point with band energies (20 atoms, 75 k-points, bands at 4 k-points): 15 s on 4 vCPUs (AMD EPYC).", "Our DFT code, r²SCAN DFPT Γ-point phonons, permittivity and Born charges with their ground state (20 atoms, 60 k-points, further k-points of its own for the field's response): 91 s on 16 vCPUs (AMD EPYC).", "pydefect, finite-size charge corrections, 17 runs: 2 to 4 s each on 4 vCPUs (AMD EPYC), summing to 38 s.", "Its runs, timed or not, include those on the perfect crystal, and the semilocal search for the defect's structures."]}}